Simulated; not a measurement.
{"formula": "Ge2TeSe", "space_group": "R3m", "property": "point defect", "of": {"defect": "Te on Ge's site", "site": ["Ge", "3a", 0, 0, 0.17]}, "method": {"name": "HSE06 supercell at one k-point, with the atoms held where r²SCAN+rVV10 left them after a search in PBEsol, and corrected for its size", "program": "VASP 6.6.1, with our DFT code for the band gap and the permittivities, our DFT code for the step to the valence-band top, and pydefect 0.10.1 for the correction", "known_error": "This sort of defect wasn't checked systematically, but donors' levels deeper than 0.1 eV were 0.3 eV from measured ones on average, and anion vacancies' 0.5 eV. Any check of this hybrid's levels against measurement, here or in the notes, used r²SCAN's step from the supercell's highest filled level to the valence-band top. None was repeated with the hybrid's own step, which is used here. That step is calculated in our DFT code, and is taken to be the same in VASP. At its one k-point the perfect supercell has relaxed to a structure that differs by 0.08 Å (root mean square) from the crystal's own cell. The band edges are that cell's, and the supercell's may differ, so the levels' places in the gap are less sure."}, "notes": ["Charges from +2 to −2 were calculated, in a supercell of 48 atoms whose images lie 11.4 Å apart. There, at one mean-value k-point, away from Γ, VASP relaxed 18 defect structures with PBEsol, and then, with r²SCAN+rVV10, the best at each charge that the defect held. A relaxation stops, often at its first step in the second functional, once it is predicted to gain under 4 meV more in the first or 8 meV in the second, and that gain is counted. One that runs out of steps may have up to 50 meV left. The size correction (after Kumagai and Oba) uses a static permittivity of 16 to 26 by axis. Of two sites it is on the one that is lowest at a charge of +2, by 0.36 eV in PBEsol. Its other charges were started only there, and on another site its levels may differ.", "Only the nearest neighbours are listed, so longer bonds may be left out.", "The remaining notes are on the crystal's structure and ground state.", "With spin–orbit coupling a gap in r²SCAN+rVV10 is usually too narrow, so it needn't be nearer the real one than the gap without."], "caution": "Some of these results are doubtful; see the notes after them.", "structure": {"cell": {"a": 3.941, "c": 23.933}, "sites": [["Ge", "3a", 0, 0, 0], ["Ge", "3a", 0, 0, 0.17], ["Te", "3a", 0, 0, 0.5681], ["Se", "3a", 0, 0, 0.3864]], "relaxed_in": "r²SCAN+rVV10", "starting_structure": "a calculated one from the Alexandria database"}, "values": {"host_band_gap_eV": 0.45, "stable_charges": [0, -2], "transition_levels": [{"charges": "0/-2", "above_valence_band_eV": 0.27, "below_conduction_band_eV": 0.18}]}, "ground_state": {"method": "r²SCAN+rVV10", "program": "our DFT code", "energy_above_hull_meV_per_atom": 85, "magnetic_order": "none"}, "notes_on_the_results": {"notes": ["VASP then ran HSE06 on three of the defect's structures and on the perfect cell, with the atoms held. Those are the states that were stable in r²SCAN or might become so, and the hybrid hasn't tested any other charge. The valence-band top is the perfect cell's highest level, moved by HSE06's own step from its k-point to the true top, and the gap of 0.5 eV is HSE06's by our DFT code. These values leave out spin–orbit coupling, which narrows the ground state's gap by 0.14 eV. The step from the perfect cell's highest filled level to the valence-band top is 0.51 eV, by two HSE06 runs in our DFT code on r²SCAN+rVV10's structures: the perfect supercell at its one k-point, and the crystal's own cell on a k-mesh. Having only one k-point shifts that level, usually downwards through the exact exchange, and counting the step from it cancels that error.", "As the Fermi level rises through the gap, the defect's charge goes from 0 to −2. (0/−2) lies 0.27 eV above the valence-band top and 0.18 eV below the conduction-band bottom. It takes more than one electron at once (negative U), and there the charge −1 lies 0.10 eV higher. No positive state was found to be stable in the gap.", "Counting from the valence-band top, the study from r²SCAN+rVV10's energies, in the same gap, has (0/−2) at 0.22 eV.", "At a charge of 0, it has 2 Te at 2.88 to 2.98 Å, 2 Se at 3.02 to 3.05 Å and 2 Ge at 3.21 to 3.32 Å, where Ge had 3 Te at 2.75 Å (of which 1 Te is now 3.87 Å away), and lies 1.0 Å off the site. At a charge of −2, it has 2 Ge at 2.81 to 3.09 Å, 2 Se at 2.92 to 3.22 Å and 2 Te at 3.07 to 3.39 Å, where Ge had 3 Te at 2.75 Å (of which 1 Te is now 4.03 Å away), and lies 1.2 Å off the site.", "That near the conduction-band bottom, and at so high a charge, (0/−2) may not lie in the gap at all, given the error of the correction for the cell's size.", "The remaining notes are on the crystal's structure and ground state.", "Another structure of this formula, one from the Materials Project in space group R-3m, whose strongest bonds, judged by their lengths, form a three-dimensional network, lies 11 meV per atom below the crystal.", "In r²SCAN+rVV10, a gap as narrow as this crystal's is often half the real one, or less."]}, "run_times": {"this_property": ["Our DFT code, r²SCAN single point, 2 runs (4 atoms): 5 s (100 k-points) and 7 s (432 k-points) on 4 vCPUs (AMD EPYC).", "Our DFT code, r²SCAN single point with band energies, 6 runs (4 atoms, 256 k-points): from 6 s (bands at 23 k-points) to 10 s (bands at 152 k-points) on 4 vCPUs (AMD EPYC), summing to 45 s.", "Our DFT code, HSE06 single point with band energies (4 atoms, 196 k-points, bands at 6 k-points): 80 s on 16 vCPUs (AMD EPYC).", "Our DFT code, r²SCAN DFPT Γ-point phonons, permittivity and Born charges with their ground state (4 atoms, 256 k-points, 864-point k-mesh for the density and further k-points of its own for the field's response): 37 s on 16 vCPUs (AMD EPYC).", "pydefect, finite-size charge corrections, 19 runs: 2 to 3 s each on 4 vCPUs (AMD EPYC), summing to 50 s.", "Our DFT code, HSE06 single point of the perfect supercell for the step to the valence-band top (48 atoms, 1 k-point): 19 s on 16 vCPUs (Intel Xeon).", "Our DFT code, HSE06 single point with band edges for the step to the valence-band top (4 atoms, 256 k-points): 14 s on 16 vCPUs (Intel Xeon).", "Its runs, timed or not, include those on the perfect crystal, and the semilocal search for the defect's structures."]}}